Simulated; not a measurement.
{"formula": "CuInSe2", "space_group": "I-42d", "property": "the elastic constants, and the bulk, shear and Young's moduli", "method": {"name": "small strains, starting from the crystal as relaxed in vdW-DF3-opt2", "program": "VASP 6.6.1", "run_in": "vdW-DF3-opt2", "as_run": ["VASP strained the relaxed crystal, in vdW-DF3-opt2."], "in_general": "The cell is strained slightly along each independent direction, its atoms are relaxed, and the elastic constants are read from the stresses, in the ground state's own method and magnetic order. The moduli are Hill's means for a dense polycrystal at 0 K. They say how a perfect crystal gives at first, and nothing of when it yields or breaks. Our DFT code, VASP or ABINIT gives the forces and stresses, and our own scripts fit the constants to them. Outside our DFT code they also relax the atoms, and they correct VASP's stress for its cutoff."}, "notes": ["VASP strained the relaxed crystal, in vdW-DF3-opt2."], "values": {"bulk_modulus_in_GPa": 58, "shear_modulus_in_GPa": 21, "Young's_modulus_in_GPa": 55}, "structure": {"cell": {"a": 5.821, "c": 11.721}, "sites": [["Cu", "4a", 0, 0, 0], ["In", "4b", 0, 0, 0.5], ["Se", "8d", 0.2176, 0.25, 0.125]], "relaxed_in": "vdW-DF3-opt2", "starting_structure": "a measured one from the Crystallography Open Database"}, "notes_on_the_results": {"notes": ["Elastic constants in GPa (atoms relaxed under strains of about 2%, x along a and y in the plane of a and b): C₁₁ = 73.4, C₁₂ = 49.7, C₁₃ = 49.8, C₃₃ = 74.4, C₄₄ = 29.4, C₆₆ = 29.4.", "A polycrystal, by Hill's mean: bulk modulus 57.8 GPa, shear modulus 20.5 GPa, Young's modulus 55.0 GPa, Poisson's ratio 0.34."]}, "run_times": {"this_calculation": ["The learned potential PET-OMat, finite-difference Hessian to precondition DFT's relaxation, 4 runs (8 atoms): 15 to 16 s each on 4 vCPUs (AMD EPYC), summing to 63 s.", "VASP, vdW-DF3-opt2 relaxation in a fixed cell for the elastic constants, 4 runs (8 atoms, 12×12×12 k-mesh, 3 steps): 15 to 35 min each on 16 vCPUs, summing to 1.7 h.", "Together these used 27 vCPU-hours."]}}